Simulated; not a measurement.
{"formula": "CuCrF5", "space_group": "C2/c", "property": "dielectric response", "method": {"name": "r²SCAN+U (U = 1 eV on Cr) finite displacements for the vibrations and the Born charges, by forces and Berry phases, and HSE06 perturbation theory for the electronic permittivity, at 0 K, in its magnetic order", "program": "dft", "known_error": "In our tests of this method on magnetic insulators in which HSE06 gave a value, most of them with a U, the electronic permittivity was typically 5% from the measured one (12 crystals, whose mean errors reached 10%), and the static one typically 7% (15, many measured at room temperature, whose mean errors reached 21%)."}, "notes": ["Perturbation theory here doesn't take r²SCAN with spin, so the electronic permittivity is HSE06's, on the same structure.", "The indices and the reflectance, at normal incidence, hold well below the gap and above the vibrations, and the polarisability is by Clausius and Mossotti's relation. A single permittivity is a mean over directions, and the single index and the reflectance follow from the mean electronic permittivity. The principal indices are listed lowest first, and the birefringence is their spread.", "Tensors have x along a and y in the plane of a and b, and a Born tensor is that of the atom at its site's listed position, with a row for each direction of the field. An element's sites are numbered in the structure's order.", "The listed frequencies are harmonic, at Γ and transverse, with each degenerate set given once. Stability away from Γ wasn't calculated.", "The remaining notes are on the crystal's structure and ground state.", "r²SCAN+U can choose the wrong magnetic order, or give one to a crystal that really has none."], "caution": "Some of these results are doubtful; see the notes after them.", "values": {"static_permittivity": 7.26, "electronic_permittivity": 2.48, "ionic_permittivity": 4.78, "refractive_index": 1.57, "principal_refractive_indices": [1.546, 1.587, 1.591], "birefringence": 0.044, "reflectance_below_the_gap": 0.05, "electronic_polarisability_Å3_per_formula_unit": 6.67, "static_permittivity_tensor": [[6.1, 0, -1.6], [0, 8.0, 0], [-1.6, 0, 7.69]], "electronic_permittivity_tensor": [[2.5, 0, 0.06], [0, 2.52, 0], [0.06, 0, 2.42]], "born_charges_e": [{"site": "Cu", "mean": 2.42, "tensor": [[2.63, 0, 0.15], [0, 2.33, 0], [0.19, 0, 2.3]]}, {"site": "Cr", "mean": 3.4, "tensor": [[3.59, -0.3, 0.31], [-0.01, 3.37, 0.19], [0.19, 0, 3.25]]}, {"site": "F1", "mean": -1.16, "tensor": [[-0.81, 0, 0.66], [0, -0.84, 0], [0.66, 0, -1.84]]}, {"site": "F2", "mean": -1.18, "tensor": [[-0.68, -0.22, 0.19], [-0.15, -1.89, 0.14], [0.22, 0.34, -0.95]]}, {"site": "F3", "mean": -1.16, "tensor": [[-2.02, -0.15, -0.75], [-0.06, -0.54, -0.04], [-0.74, -0.07, -0.91]]}], "infrared_active_frequencies_cm-1": [89, 135, 136, 156, 162, 187, 212, 216, 237, 249, 255, 303, 309, 337, 390, 453, 498, 536, 550, 590, 621], "permittivity_that_each_adds": [0.83, 0.22, 0.54, 1.09, 0.04, 0.11, 0.05, 0.02, 0.13, 0.26, 0.0, 0.01, 0.27, 0.01, 0.06, 0.01, 0.11, 0.33, 0.18, 0.49, 0.03], "other_optical_frequencies_cm-1": [16, 81, 92, 101, 138, 148, 181, 208, 243, 244, 254, 275, 318, 498, 512, 565, 627, 655], "highest_polar_longitudinal_frequency_cm-1": 754}, "structure": {"cell": {"a": 8.289, "b": 6.191, "c": 7.346, "beta": 116.18}, "sites": [["Cu", "4e", 0, 0.4733, 0.25], ["Cr", "4a", 0, 0, 0], ["F", "4e", 0, 0.0939, 0.25], ["F", "8f", 0.0253, 0.2983, 0.9654], ["F", "8f", 0.253, 0.0445, 0.6377]], "relaxed_in": "r²SCAN+U (U = 1 eV on Cr)", "starting_structure": "a calculated one from the Open Quantum Materials Database"}, "ground_state": {"method": "r²SCAN+U", "program": "dft", "energy_above_hull_meV_per_atom": 58, "magnetic_order": "antiferromagnetic"}, "notes_on_the_results": {"notes": ["Of the 4.78 that the ions add to the mean permittivity, 1.09 comes from the vibration at 156 cm⁻¹ (kinetic energy 57% F and 40% Cu), 0.83 from that at 89 cm⁻¹ (62% F, 19% Cr and 18% Cu) and 0.54 from that at 136 cm⁻¹ (43% Cu, 42% F and 15% Cr). The polar vibrations' mean frequency, weighted by what each adds and taken over inverse squares, is 151 cm⁻¹.", "The lowest optical vibration's kinetic energy is 97% F, and the highest one's 91% F.", "The lowest frequency is too near zero to tell whether the crystal would distort, since for such a vibration a real one under 20 cm⁻¹ can't be told from an imaginary one.", "Where the gap without exact exchange is narrow or closed, as it is here, HSE06's electronic permittivity can be far off.", "The structure's symmetry forbids piezoelectricity.", "For comparison, the crystal was relaxed again and calculated wholly in PBEsol, with a U of 2.8 eV on Cr and 7 eV on Cu. Its volume there is 0.3% larger. Its gap on the k-mesh is then 1.51 eV. That gives a mean electronic permittivity of 2.92 and a static one of 8.06, with the lowest vibration at 14 cm⁻¹. That relaxation, and any run in PBEsol with phonons or Berry phases, count in this record's times, but not in its values.", "The remaining notes are on the crystal's structure and ground state.", "The crystal has moments on Cu, which has no U, and in our tests on such compounds the gap in r²SCAN+U was typically a third of HSE06's."]}, "run_times": {"this_property": ["r²SCAN+U finite-difference Γ-point phonons with their ground state (28 atoms, 72 k-points, spin-polarised): 16 min on 16 vCPUs (Intel Xeon).", "r²SCAN+U single point with Berry-phase polarisation, 22 runs (28 atoms, 150 k-points, spin-polarised): 27 s to 4.9 min each on 16 vCPUs, summing to 60 min.", "HSE06 single point (28 atoms, 30 k-points, spin-polarised): 53 s on 16 vCPUs (AMD EPYC).", "HSE06 DFPT permittivity and Born charges with their ground state (28 atoms, 30 k-points, further k-points of its own for the field's response, spin-polarised): 15 min on 32 vCPUs (Intel Xeon).", "PBEsol+U single point, 2 runs (28 atoms, 30 k-points, spin-polarised): 17 to 23 s each on 4 vCPUs (AMD EPYC).", "PBEsol+U single point (28 atoms, 120 k-points, spin-polarised): 19 s on 16 vCPUs (AMD EPYC).", "PBEsol+U search for the lowest filling of the orbitals (28 atoms, 8 k-points, spin-polarised, light settings): 53 s on 4 vCPUs (AMD EPYC).", "PBEsol+U relaxation (28 atoms, 30 k-points, spin-polarised, 6 steps): 19 s on 16 vCPUs (AMD EPYC).", "PBEsol+U single point with band energies, 2 runs (28 atoms, 120 k-points, spin-polarised): 22 s (bands at 46 k-points) and 28 s (bands at 76 k-points) on 16 vCPUs (AMD EPYC).", "PBEsol+U DFPT Γ-point phonons, permittivity and Born charges with their ground state (28 atoms, 48 k-points, further k-points of its own for the field's response, spin-polarised): 6.7 min on 16 vCPUs (Intel Xeon).", "Together these used 31 vCPU-hours."]}}